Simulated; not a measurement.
{"series": "Loss of F from GeFₙH₄₋ₙ as a radical, in the gas", "what_changes": "the number of F ligands, n", "about": "These values are gathered from the members' own records, and the series may have further members that aren't given here. A pair of members is compared in the methods that have both. The methods disagree on it if two put it in opposite orders, each by more than any stated margin, and it's otherwise too close to tell if one is within that margin. Signs are counted likewise. A percentage is null where the mean size is within the margin. Agreement between methods doesn't show that they're right.", "quantities": [{"quantity": "the reaction's enthalpy at 298 K, in kJ/mol", "methods_and_checks": ["Single points, in Gaussian bases, on PBE0-D3(BJ) structures, with shared vibrational and spin–orbit terms. CCSD(T) is in a triple-zeta basis, with MP2's correction to quadruple zeta. A member may never have been made. The check that follows covers only the members that are marked as within it. On 36 measured main-group bond enthalpies (nearly all to H, halogens or alkyls, and none of them to Ga or In), ωB97M-V is off by a mean of 10 kJ/mol (3.1%), and passes the marks that were set beforehand."], "members": [{"member": "GeH3F", "note": "It's within the check.", "ωB97M-V": 518.7, "PBE0-D3(BJ)": 507.3, "r²SCAN-D4": 513.7, "ωB97M(2)": 523.0, "CCSD(T)": 520.2}, {"member": "GeH2F2", "note": "It's within the check.", "ωB97M-V": 534.5, "PBE0-D3(BJ)": 523.4, "r²SCAN-D4": 531.2, "ωB97M(2)": 541.0, "CCSD(T)": 542.1}, {"member": "GeHF3", "note": "It's within the check.", "ωB97M-V": 527.3, "PBE0-D3(BJ)": 516.7, "r²SCAN-D4": 523.9, "ωB97M(2)": 535.2, "CCSD(T)": 540.7}, {"member": "GeF4", "note": "It's within the check.", "ωB97M-V": 507.8, "PBE0-D3(BJ)": 498.4, "r²SCAN-D4": 505.4, "ωB97M(2)": 516.2, "CCSD(T)": 526.0}], "agreement": {"margin": 4.0, "all methods": {"on_each_member's_sign": {"agree": 4, "disagree": 0}, "on_each_pair's_order": {"agree": 4, "disagree": 1, "too_close_to_tell": 1}}, "PBE0-D3(BJ) against ωB97M-V": {"on_each_member's_sign": {"agree": 4, "disagree": 0}, "on_each_pair's_order": {"agree": 6, "disagree": 0}, "mean_difference": -10.6, "mean_absolute_difference_as_percent_of_the_mean_size": 2.0, "mean_absolute_difference_in_changes_between_members_as_percent_of_their_mean_size": 7.3}, "r²SCAN-D4 against ωB97M-V": {"on_each_member's_sign": {"agree": 4, "disagree": 0}, "on_each_pair's_order": {"agree": 6, "disagree": 0}, "mean_difference": -3.52, "mean_absolute_difference_as_percent_of_the_mean_size": 0.7, "mean_absolute_difference_in_changes_between_members_as_percent_of_their_mean_size": 8.9}, "ωB97M(2) against ωB97M-V": {"on_each_member's_sign": {"agree": 4, "disagree": 0}, "on_each_pair's_order": {"agree": 6, "disagree": 0}, "mean_difference": 6.78, "mean_absolute_difference_as_percent_of_the_mean_size": 1.3, "mean_absolute_difference_in_changes_between_members_as_percent_of_their_mean_size": 15.4}, "CCSD(T) against ωB97M-V": {"on_each_member's_sign": {"agree": 4, "disagree": 0}, "on_each_pair's_order": {"agree": 4, "disagree": 1, "too_close_to_tell": 1}, "mean_difference": 10.2, "mean_absolute_difference_as_percent_of_the_mean_size": 1.9, "mean_absolute_difference_in_changes_between_members_as_percent_of_their_mean_size": 63.0}}}, {"quantity": "the length of the bond that breaks, in Å", "methods_and_checks": ["Relaxed in PBE0-D3(BJ), in the DFT code. On 33 measured gas-phase bond lengths, PBE0-D3(BJ) is off by a mean of 0.009 Å (0.5%), and passes the marks that were set beforehand."], "members": [{"member": "GeH3F", "PBE0-D3(BJ)": 1.739}, {"member": "GeH2F2", "PBE0-D3(BJ)": 1.72}, {"member": "GeHF3", "PBE0-D3(BJ)": 1.702}, {"member": "GeF4", "PBE0-D3(BJ)": 1.686}]}]}